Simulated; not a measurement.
{"material": "GaN with Sc on 16.7% of the cation sites, as a (0001) film at -1% biaxial strain", "series": ["GaN with n Sc on cation sites, in a cell of 48 formula units, as a film at -1% strain: the number n changes", "GaN with 8 Sc on cation sites, in a cell of 48 formula units, as a film: the strain changes", "GaN with 8 X on cation sites, in a cell of 48 formula units, as a film at -1% strain: the element X changes"], "method": "Plane-wave PAW DFT in our DFT code, with static nuclei, in a neutral periodic cell of 48 formula units, Ga40Sc8N48. Structures were searched with the learned potential PET-MAD, which also proposed the steps, and relaxed on r²SCAN+rVV10's forces at the k-point (¼, ¼, ¼). Values in r²SCAN, PBEsol and LDA are each relaxed again in that functional, on its own lattice, and HSE06's are single points on the r²SCAN+rVV10 structures. Energies, gaps and charges are taken on four k-points that include Γ, after a search for lower electronic states, which also tries spin in the main method, and in the others if the gap is narrow. A gap is between the last filled and the first empty level there, a defect's included. The smooth cutoff is centred at 570 eV, or 510 eV in HSE06. The film is a bulk cell with no surfaces, whose plane is held at this strain from the same composition's stress-free wurtzite phase (positive is tensile). Its height is free. The cations are in one fixed quasi-random arrangement. Coordinations are Hoppe's effective ones, with their weighted bond lengths. The layered structure is the wurtzite's own cell, relaxed with each column's mean buckling held at zero, so it needn't be a minimum. Two cells' levels are lined up by the mean electrostatic potential at their N atoms. There is no vibrational, surface or interface energy.", "known_errors": ["The checks against measurements give mean differences, for r²SCAN+rVV10 unless another method is named. Our marks were set beforehand. A value's is in brackets, and changes between compositions or stresses have to be within 50% of their size, with 80% going the right way.", "The lattice constant a, against AlScN and GaScN films: 0.8% off on 13 values (mark 1%); the changes are 31% off; 9 of 9 go the right way. This met our marks.", "The ratio c/a, against AlScN, AlBN, GaScN and ZnMgO films: 0.9% off on 20 values (mark 1.5%); the changes are 33% off; 12 of 12 go the right way. This met our marks.", "The HSE06 gap, against AlScN, AlBN, AlYN and ZnMgO films: 12% off on 13 values (mark 10%); the changes are 39% off; 7 of 8 go the right way. This missed our marks.", "The dopant's share past which rock salt is lower than wurtzite, against where it first appears in films: 33% off on 4 values (mark 25%). This missed our marks. It's 49% against 35 to 40% in AlScN, 37% against 58% in ZnMgO, and 19% against 30% in AlCrN.", "Other dopants weren't checked, nor the effects of vacancies or strain.", "VASP's r²SCAN+rVV10 differs by 1% on 7 energies (of 339 meV per formula unit on average).", "In undoped crystals, on 33 energies (of 350 meV per formula unit on average), the differences from the RPA are 3% for r²SCAN+rVV10, 5% for r²SCAN, 9% for PBEsol, 6% for LDA and 4% for HSE06.", "A doped cell's stress-free phases are searched twice, the second time harder. So a lower form may remain.", "Another quasi-random arrangement of the dopants changed 36 energies between phases by 5% on average, and 27 meV per formula unit at most."], "energy_over_the_wurtzite_phase_meV_per_formula_unit": {"layered hexagonal (held flat)": {"r²SCAN+rVV10": 506.9, "r²SCAN": 498.9, "PBEsol": 480.7, "LDA": 504.1, "HSE06": 507.4, "methods_agree_on_the_sign": "yes"}}, "lowest_of_these": {"r²SCAN+rVV10": "wurtzite", "r²SCAN": "wurtzite", "PBEsol": "wurtzite", "LDA": "wurtzite", "HSE06": "wurtzite"}, "changes": {"from": "GaN with Sc on 16.7% of the cation sites, as a (0001) film at 0% biaxial strain", "the layered hexagonal (held flat) phase's energy over the wurtzite phase's, in meV per formula unit": {"r²SCAN+rVV10": 57.9, "r²SCAN": 53.0, "PBEsol": 55.8, "LDA": 60.5, "HSE06": 54.0, "methods_agree_on_the_sign": "yes"}, "the wurtzite phase's gap, in eV": {"r²SCAN+rVV10": 0.13, "r²SCAN": 0.13, "PBEsol": 0.12, "LDA": 0.11, "HSE06": 0.14, "methods_agree_on_the_sign": "yes"}, "the wurtzite phase's last filled and first empty levels, in eV": {"HSE06": [-0.08, 0.06]}}, "phases": {"wurtzite": {"search": "PET-MAD relaxed 17 starts, of which 17 kept this phase, and r²SCAN+rVV10 refined 1.", "r²SCAN+rVV10": {"a_A": 3.203, "c_A": 5.234, "c_over_a": 1.634, "mean_u": 0.3771, "least_and_most_buckling_of_a_column_A": [0.51, 0.68], "volume_per_cation_site_A3": 23.25, "by_element": {"Ga": {"coordination": 4.0, "bond_A": 1.943, "bader_charge_e": 1.66}, "Sc": {"coordination": 4.0, "bond_A": 2.06, "bader_charge_e": 1.89}, "N": {"coordination": 3.9, "bond_A": 1.957, "bader_charge_e": -1.7}}, "mean_stress_in_the_plane_GPa": -3.9}, "r²SCAN": {"a_A": 3.209, "c_A": 5.245}, "PBEsol": {"a_A": 3.206, "c_A": 5.241}, "LDA": {"a_A": 3.176, "c_A": 5.195}, "gap_eV": {"r²SCAN+rVV10": 2.84, "r²SCAN": 2.84, "PBEsol": 2.38, "LDA": 2.6, "HSE06": 3.7}}, "layered hexagonal (held flat)": {"r²SCAN+rVV10": {"a_A": 3.203, "c_A": 5.069, "c_over_a": 1.583, "mean_u": 0.5, "least_and_most_buckling_of_a_column_A": [0.0, 0.0], "volume_per_cation_site_A3": 22.51, "by_element": {"Ga": {"coordination": 3.0, "bond_A": 1.832, "bader_charge_e": 1.69}, "Sc": {"coordination": 3.9, "bond_A": 2.023, "bader_charge_e": 1.89}, "N": {"coordination": 3.0, "bond_A": 1.853, "bader_charge_e": -1.72}}, "mean_stress_in_the_plane_GPa": -25.0}, "r²SCAN": {"a_A": 3.209, "c_A": 5.141}, "PBEsol": {"a_A": 3.206, "c_A": 5.069}, "LDA": {"a_A": 3.176, "c_A": 5.003}, "gap_eV": {"r²SCAN+rVV10": 2.59, "r²SCAN": 2.55, "PBEsol": 2.11, "LDA": 2.37, "HSE06": 3.39}, "last_filled_and_first_empty_levels'_shifts_from_the_wurtzite_phase_eV": {"HSE06": [0.53, 0.22]}}}, "r²SCAN+rVV10_structure_of_the_wurtzite_phase": {"cell_A": [[9.608, 0.0, 0.0], [0.0, 11.094, 0.0], [0.0, 0.0, 10.468]], "fractional_positions": {"Ga": "0.0010 0.0005 0.0001; 0.1650 0.2485 0.9996; 0.9994 0.1644 0.2501; 0.1631 0.4121 0.2490; 0.9967 0.0001 0.5003; 0.1622 0.2496 0.5001; 0.9989 0.1668 0.7501; 0.1642 0.4134 0.7517; 0.0035 0.5016 0.9982; 0.1622 0.7526 0.0009; 0.0013 0.6697 0.2501; 0.1621 0.9202 0.2485; 0.9974 0.4996 0.5032; 0.1606 0.7531 0.5000; 0.9984 0.6670 0.7495; 0.1621 0.9195 0.7522; 0.3307 0.9999 0.0010; 0.4996 0.2505 0.0025; 0.3312 0.1696 0.2480; 0.5029 0.4094 0.2504; 0.5031 0.2467 0.4979; 0.3315 0.1636 0.7518; 0.3314 0.4954 0.0069; 0.4991 0.7510 0.9987; 0.5013 0.9215 0.2512; 0.5048 0.7519 0.5031; 0.5002 0.9187 0.7499; 0.8342 0.2506 0.9978; 0.6684 0.1636 0.2525; 0.6711 0.9988 0.5012; 0.8339 0.2497 0.5027; 0.6684 0.1658 0.7478; 0.8368 0.4175 0.7519; 0.6657 0.4998 0.9988; 0.8385 0.7497 0.9983; 0.8365 0.9182 0.2519; 0.6717 0.5000 0.5046; 0.8345 0.7496 0.5026; 0.6715 0.6697 0.7511; 0.8373 0.9158 0.7486", "Sc": "0.3323 0.0011 0.4966; 0.5017 0.4113 0.7495; 0.3302 0.6700 0.2425; 0.3312 0.4975 0.4917; 0.3301 0.6694 0.7516; 0.6679 0.0005 0.9971; 0.8363 0.4142 0.2480; 0.6680 0.6702 0.2482", "N": "0.9989 0.0022 0.1867; 0.1630 0.2478 0.1860; 0.9977 0.1650 0.4379; 0.1523 0.4112 0.4342; 0.9990 0.0029 0.6871; 0.1656 0.2479 0.6883; 0.9995 0.1662 0.9367; 0.1666 0.4142 0.9389; 0.0097 0.5067 0.1833; 0.1564 0.7589 0.1849; 0.9984 0.6646 0.4381; 0.1554 0.9153 0.4337; 0.0017 0.5001 0.6904; 0.1554 0.7572 0.6859; 0.0016 0.6656 0.9354; 0.1656 0.9180 0.9391; 0.3318 0.0023 0.1908; 0.5020 0.2444 0.1889; 0.3314 0.1776 0.4333; 0.5134 0.4114 0.4382; 0.3305 0.9982 0.6945; 0.4991 0.2364 0.6830; 0.3330 0.1669 0.9398; 0.4977 0.4167 0.9469; 0.3335 0.4875 0.1952; 0.5005 0.7622 0.1823; 0.3329 0.6777 0.4433; 0.5103 0.9147 0.4371; 0.3259 0.4956 0.6880; 0.5091 0.7546 0.6889; 0.3303 0.6636 0.9535; 0.4907 0.9139 0.9351; 0.6690 0.9997 0.1949; 0.8334 0.2398 0.1837; 0.6700 0.1645 0.4396; 0.8340 0.4156 0.4464; 0.6699 0.9992 0.6906; 0.8339 0.2512 0.6895; 0.6660 0.1766 0.9331; 0.8355 0.4182 0.9405; 0.6598 0.4964 0.1832; 0.8429 0.7559 0.1840; 0.6685 0.6654 0.4466; 0.8344 0.9147 0.4395; 0.6758 0.5047 0.6908; 0.8356 0.7510 0.6886; 0.6680 0.6678 0.9399; 0.8433 0.9125 0.9337"}}, "run_times": ["one phase's search with PET-MAD, and its r²SCAN+rVV10 relaxations in our DFT code (96 atoms): 117 s on 4 vCPUs (AMD EPYC).", "one phase's search with PET-MAD, and its r²SCAN+rVV10 relaxations in our DFT code (96 atoms): 120 s on 8 vCPUs (AMD EPYC).", "one phase's r²SCAN+rVV10 relaxations in our DFT code as a clamped film, with starts and steps from PET-MAD (96 atoms): 130 s on 8 vCPUs (AMD EPYC).", "one route's r²SCAN+rVV10 relaxations and elastic bands in our DFT code, with starts and steps from PET-MAD (96 atoms): 608 s on 8 vCPUs (AMD EPYC).", "r²SCAN+rVV10 single points in our DFT code, with a search for lower electronic states and Bader charges (96 atoms): 891 s on 8 vCPUs (Intel Xeon).", "the phases, bands and saddle relaxed again in r²SCAN, in our DFT code, with steps from PET-MAD (96 atoms): 678 s on 8 vCPUs (AMD EPYC).", "r²SCAN single points in our DFT code, with a search for lower electronic states (96 atoms): 308 s on 8 vCPUs (AMD EPYC).", "the phases, bands and saddle relaxed again in PBEsol, in our DFT code, with steps from PET-MAD (96 atoms): 355 s on 8 vCPUs (AMD EPYC).", "PBEsol single points in our DFT code, with a search for lower electronic states (96 atoms): 146 s on 8 vCPUs (Intel Xeon).", "the phases, bands and saddle relaxed again in LDA, in our DFT code, with steps from PET-MAD (96 atoms): 770 s on 8 vCPUs (Intel Xeon).", "LDA single points in our DFT code, with a search for lower electronic states (96 atoms): 120 s on 8 vCPUs (Intel Xeon).", "HSE06 single points in our DFT code, with a search for lower electronic states (96 atoms): 1,253 s on 16 vCPUs (Intel Xeon)."]}